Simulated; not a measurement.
{"formula": "SiP2", "space_group": "Pbam", "property": "relaxed structure and formation energy", "method": {"name": "r²SCAN+rVV10", "program": "dft", "known_error": "On layered crystals in our tests, it missed measured formation enthalpies by 0.08 eV per atom and volumes by 1.9% on average. Its competing phases and elements may have used any of our builds. Put on one zero, their energies agreed within 0.13 meV per atom in nine of ten, but about one magnetic run in fifty ended in another state."}, "notes": ["A learned potential took the relaxation's first steps, and DFT finished it. No distortion of lower symmetry was looked for, except any that an order of spins or orbitals brings, so the crystal may be unstable against one.", "The hull is built from a list of measured and predicted phases of these elements, in the same method. Most of those were relaxed by a learned potential and then loosely by DFT, which in a few left the potential's cell as it was.", "A label such as Si1 counts that element's sites, in the structure's order.", "The formation energy is relative to diamond Si and black P (measured enthalpies usually start from red P or else from white P, which lies higher).", "The gap in r²SCAN+rVV10 is typically 20 to 30% too narrow, by our tests."], "structure": {"cell": {"a": 9.917, "b": 14.535, "c": 3.439}, "sites": [["Si", "4g", 0.093, 0.1505, 0], ["Si", "4h", 0.1895, 0.7661, 0.5], ["P", "4g", 0.1709, 0.2959, 0], ["P", "4g", 0.2277, 0.5529, 0], ["P", "4h", 0.0422, 0.8849, 0.5], ["P", "4h", 0.1109, 0.6145, 0.5]], "relaxed_in": "r²SCAN+rVV10", "before_relaxation": {"source": "a calculated one from the Materials Project", "space_group": "Pbam", "cell": {"a": 10.195, "b": 14.984, "c": 3.441}, "sites": [["Si", "4g", 0.0888, 0.16, 0], ["Si", "4h", 0.1945, 0.7678, 0.5], ["P", "4g", 0.1716, 0.2994, 0], ["P", "4g", 0.2405, 0.5627, 0], ["P", "4h", 0.0408, 0.8765, 0.5], ["P", "4h", 0.1255, 0.6198, 0.5]]}}, "values": {"formation_energy_eV_per_atom": -0.149, "energy_above_hull_meV_per_atom": 23, "cohesive_energy_eV_per_atom": 4.12, "band_gap_eV": 1.39, "gap_is_direct": false, "least_direct_gap_eV": 1.4, "density_g_per_cm3": 2.41, "volume_Å3_per_atom": 20.66, "magnetic_order": "none", "dimensions_of_bonding": 2, "is_polar": false, "nearest_neighbours_Å": {"Si–P": 2.24, "P–P": 2.26}, "neighbours": {"Si1": "4 P (2 at 2.24, 1 at 2.25 and 1 at 2.27 Å) [SiP₄ tetrahedron, angles 100 to 115°]", "Si2": "4 P (2 at 2.25, 1 at 2.26 and 1 at 2.34 Å) [SiP₄ tetrahedron, angles 100 to 120°]", "P1": "3 Si at 2.25 Å", "P2": "2 P at 2.26 Å and 1 Si at 2.27 Å", "P3": "3 Si (2 at 2.24 and 1 at 2.26 Å)", "P4": "2 P at 2.26 Å and 1 Si at 2.34 Å"}, "shortest_distances_of_other_pairs_Å": {"Si–Si": 3.23}, "lowest_mixture_of_other_formulas": [{"formula": "Si3P4", "space_group": "P-43m", "share_of_atoms": 0.778, "formation_energy_eV_per_atom": -0.148, "structure_is_from": "Alexandria"}, {"formula": "P", "share_of_atoms": 0.222}], "energy_above_that_mixture_meV_per_atom": -34}, "measured": ["Measured: optical gap 1.89 eV (300 K, optical absorption).", "Measured on SiP2 (Pa-3): volume 15.36 Å³/atom (diffraction).", "Measured on SiP2 (Pa-3): volume 15.28 Å³/atom (diffraction)."], "notes_on_the_results": {"notes": ["Through its 4 P, each Si shares corners with 6 Si (Si–P–Si 92 to 102°).", "The strongest bonds, judged by their lengths, form layers, and the shortest contact between those is P–P at 3.45 Å.", "The crystal lies 23 meV per atom above another structure of this formula, a measured one (COD 8104412) in space group Pa-3, whose strongest bonds, judged by their lengths, form a three-dimensional network. That structure has a formation energy of −0.172 eV per atom and 15.6 Å³ per atom, and is listed with 12 atoms in its primitive cell. On its own mesh of k-points, that structure's gap is zero in r²SCAN+rVV10.", "No moments survive from a start with parallel spins.", "The band gap is indirect, from Γ to a point near k = (0.39, 0, 0). At their nearest, the two edges' k-points lie 0.25 Å⁻¹ apart. The least direct gap lies at Γ. Here k is in the reciprocal axes of the conventional cell."]}, "run_times": {"relaxation_and_ground_state": ["r²SCAN+rVV10 single point (24 atoms, 20 k-points, spin-polarised): 7 s on 16 vCPUs (AMD EPYC).", "r²SCAN+rVV10 relaxation, 2 runs (24 atoms): 9 s (84 k-points, 2 steps) and 10 s (20 k-points, 9 steps) on 16 vCPUs (AMD EPYC).", "r²SCAN+rVV10 single point with band energies, 2 runs (24 atoms, 20 k-points): 7 s (bands at 43 k-points) and 8 s (bands at 24 k-points) on 16 vCPUs (AMD EPYC).", "r²SCAN+rVV10 single point with band energies (24 atoms, 20 k-points, bands at 7 k-points): 11 s on 4 vCPUs (AMD EPYC).", "Together these used 12 vCPU-minutes."]}}